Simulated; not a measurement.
{"material": "amorphous SiO₂/largely crystalline HfO₂ with an oxide layer of 50% Ca and 50% Sr", "family": "dipole layers between amorphous silica and largely crystalline hafnia", "design": {"dopant": "Sr", "codopant": "Ca", "share": 50}, "added_cations_1e14_per_cm2": {"Ca": 3.63, "Sr": 3.63}, "method": "Learned potentials made this structure. NEP89 quenched the two films, and PET-MAD relaxed them, and then, with every mass set to 25 u, melted the middle of the stack at 5000 K, held it at 3200 K for 4.5 ps, cooled it to 1400 K in 9 ps and then to 100 K, and relaxed it. r²SCAN at 500 eV (PAW, Γ point, dipole correction) then relaxed it for up to 12 steps, towards 0.12 eV/Å. Atoms tagged 0 stayed where the potentials put them, and those tagged 2 moved as one body. The undoped stacks' and crystalline oxides' values were calculated beforehand in the DFT code, with the same PAW files. A threshold shift is the vacuum step of a blank, which is the same stack with a layer of HfO₂, less this stack's.", "check_against_measurements": "This method missed its check: for six elements, differences between mean shifts were 0.32 V off, where 0.25 was allowed and predicting no change gives 0.44. That supports a large change's direction, and not its size. The other quantities are unchecked. No measured shift was compared for Ca. Measured with Sr alone, in other stacks: the most negative of five caps of unknown dose (Kirsch et al., Applied Physics Letters, 2008), whose shifts were 0.25 to 0.6 V in size (Sivasubramani et al., VLSI Symposium 2007).", "limits": "There is no silicon channel, gate metal or fixed charge, and the layer was put at the interface by hand. The potentials have no explicit long-range electrostatics. PET-MAD's energies favour large dipoles more than r²SCAN's do, so it probably exaggerates differences between layers. The slab's free faces can set its gap. The melt's height is fixed by an assumed volume for each oxide, which the added thickness mostly repeats.", "note": "This is one small glass. Its step scatters from glass to glass by 0.6 to 1.2 V, depending on the layer, so only the mean of many is a prediction. A state's shares are as the DFT code divides it among the atoms, and another division would give other shares.", "zero_of_the_shifts": "The blank only adds HfO₂ to HfO₂, which should shift nothing, yet its vacuum step lies 0.26 ± 0.05 V from that of the stack with no layer, for an unknown cause. So the zero of these shifts is unsure by about that much, and those from the blank were mostly more negative than the measured ones.", "threshold_shift_of_all_cells_V": {"mean": -1.178, "standard_error": 0.075, "cells": 127, "mean_from_the_stack_with_no_layer": -0.917}, "r2SCAN": {"vacuum_step_hafnia_less_silica_eV": 1.22, "slab_gap_eV": 3.082, "highest_filled_state_shares": {"O": 0.95, "Si": 0.0, "Hf": 0.04, "Sr": 0.0, "Ca": 0.0}, "lowest_empty_state_shares": {"O": 0.63, "Si": 0.24, "Hf": 0.0, "Sr": 0.12, "Ca": 0.0}, "threshold_shift_V": -2.72, "largest_force_left_eV_per_angstrom": 0.843, "dopants": {"Ca": {"effective_coordination_number": 5.09, "oxygen_bond_angstrom": 2.336, "share_of_its_oxygens_on_Si": 0.55, "share_of_its_oxygens_on_Hf": 0.7}, "Sr": {"effective_coordination_number": 4.46, "oxygen_bond_angstrom": 2.451, "share_of_its_oxygens_on_Si": 0.59, "share_of_its_oxygens_on_Hf": 0.53}}, "Si_O_Si_bridges": 41, "oxygens_on_one_Si": 14, "O_O_bonds": 0}, "structure_from_the_learned_potentials": {"cell_angstrom": [10.5, 10.5, 29.0], "elements": "O Si O O O O Si O O O Si O O O Si O O Si O Si O Si O O O Si O Si Si O Si Si O O O O Si O O O O O Si O O O O O Si Si Si Si O O O O O O O O Si O O Si Si Si O O Si O Si O O Hf O Hf Hf Hf Hf O Hf O Hf Hf O O Hf O Hf O Hf O Hf O O Hf O O O Hf O Hf O O O O O O O O O O Hf O O O O O O O O O O O Hf Hf Hf O Hf O O Hf O O O O Hf O Hf O Hf O O O O O Sr O Ca O O Ca Ca O Sr Ca Sr O Sr O", "tags": "0101000010011010010001010111010000100011110111101101010110111110100100111122112212211212121122221111122122211221212221111222122111121211122221211111111111111111", "positions_angstrom": [[2.121, 7.28, 5.444], [7.064, 9.337, 9.833], [10.264, 1.556, 8.179], [5.523, 0.44, 17.6], [2.691, 8.242, 7.934], [8.355, 8.876, 6.999], [4.831, 10.38, 6.328], [0.05, 10.174, 6.219], [2.773, 2.382, 12.173], [6.27, 8.581, 8.567], [0.687, 0.964, 6.956], [7.827, 0.122, 9.373], [1.365, 2.501, 10.137], [10.127, 7.461, 5.815], [2.888, 0.807, 11.685], [0.096, 8.623, 8.231], [5.405, 4.219, 6.594], [5.055, 5.675, 10.387], [1.073, 3.748, 7.784], [0.381, 2.865, 8.939], [3.674, 9.359, 5.75], [2.787, 2.124, 16.506], [3.021, 3.514, 5.921], [8.118, 8.288, 10.573], [0.8, 4.905, 5.46], [8.728, 7.43, 14.096], [7.407, 10.265, 15.749], [1.463, 3.246, 11.639], [0.868, 6.426, 6.028], [1.764, 4.794, 11.277], [1.425, 3.586, 6.209], [3.498, 0.993, 8.551], [4.831, 1.484, 5.854], [4.603, 10.494, 7.92], [6.031, 3.506, 13.458], [6.742, 6.724, 6.837], [9.913, 8.779, 6.769], [4.023, 2.496, 8.153], [3.369, 0.693, 10.11], [7.709, 3.699, 11.504], [2.674, 6.19, 17.729], [3.666, 6.414, 10.581], [6.857, 8.356, 7.081], [1.304, 7.248, 10.122], [8.422, 5.768, 10.131], [5.08, 4.206, 11.067], [6.153, 6.59, 11.141], [1.055, 6.288, 7.647], [5.692, 0.284, 12.053], [6.145, 3.289, 11.869], [1.317, 7.613, 8.537], [7.745, 6.816, 11.155], [0.813, 2.128, 5.806], [3.852, 2.046, 15.28], [2.126, 0.716, 7.698], [8.956, 1.132, 13.93], [0.268, 3.035, 12.662], [6.137, 9.443, 6.085], [9.702, 3.633, 9.671], [1.559, 0.036, 12.083], [7.992, 10.416, 14.24], [2.894, 3.243, 17.711], [5.974, 1.744, 11.425], [5.452, 5.758, 7.208], [2.21, 6.35, 11.264], [3.242, 7.932, 6.416], [4.287, 6.706, 6.601], [7.251, 3.598, 8.873], [4.372, 2.923, 6.61], [5.309, 5.519, 8.814], [8.214, 4.16, 9.976], [2.032, 7.088, 12.637], [1.308, 2.28, 15.855], [6.007, 7.331, 16.343], [2.612, 3.412, 21.535], [4.362, 4.826, 22.02], [4.614, 4.003, 14.923], [9.554, 1.651, 19.592], [4.362, 10.073, 22.034], [6.116, 5.938, 21.74], [6.401, 6.843, 19.627], [9.611, 3.408, 21.539], [0.862, 4.824, 22.02], [4.286, 9.373, 18.298], [2.818, 4.556, 15.268], [2.612, 0.686, 21.738], [9.757, 5.651, 19.266], [4.361, 8.7, 23.506], [9.64, 8.869, 19.466], [7.858, 3.451, 23.493], [7.387, 10.388, 17.812], [6.531, 0.067, 13.431], [9.613, 2.158, 23.122], [2.611, 8.66, 21.55], [4.359, 3.454, 23.491], [0.863, 10.072, 22.034], [0.479, 10.386, 19.909], [8.111, 10.215, 19.9], [7.935, 1.707, 18.437], [0.082, 3.512, 17.039], [9.512, 9.652, 17.635], [7.864, 4.824, 22.024], [0.862, 6.258, 23.551], [9.61, 3.579, 18.876], [4.363, 1.015, 23.551], [6.109, 3.414, 21.536], [6.11, 8.661, 21.551], [0.299, 1.598, 18.056], [10.318, 5.493, 17.388], [0.863, 1.014, 23.552], [0.865, 3.452, 23.491], [4.396, 7.554, 19.469], [2.612, 7.405, 23.13], [4.333, 4.814, 19.742], [7.868, 6.258, 23.554], [9.612, 0.681, 21.743], [6.114, 0.686, 21.74], [1.081, 5.124, 19.987], [10.223, 7.058, 14.36], [7.578, 7.192, 15.182], [2.298, 8.796, 18.258], [9.614, 5.936, 21.736], [9.61, 8.658, 21.549], [4.362, 6.259, 23.55], [4.147, 4.902, 17.763], [7.861, 10.072, 22.036], [6.113, 2.162, 23.121], [2.921, 0.708, 17.362], [2.402, 6.912, 19.529], [7.716, 5.088, 19.908], [4.908, 5.952, 15.53], [2.613, 2.162, 23.12], [4.325, 10.32, 19.989], [2.611, 5.938, 21.735], [6.093, 5.925, 17.87], [1.13, 9.828, 15.506], [1.069, 10.211, 17.359], [7.863, 1.013, 23.556], [9.614, 7.404, 23.13], [0.862, 8.699, 23.506], [6.114, 7.407, 23.131], [4.557, 8.671, 16.204], [7.858, 8.698, 23.507], [8.995, 3.421, 15.995], [8.348, 7.335, 19.315], [5.936, 9.634, 10.971], [1.957, 6.863, 15.272], [8.685, 9.047, 13.674], [5.03, 0.171, 15.344], [8.327, 6.678, 12.653], [6.383, 8.521, 18.165], [0.761, 1.081, 14.028], [8.805, 3.384, 13.72], [4.153, 0.213, 12.568], [3.758, 2.106, 19.696], [7.426, 3.779, 17.742], [7.62, 1.654, 7.807], [5.412, 3.634, 16.706], [0.23, 8.584, 12.13], [0.464, 7.415, 19.448]]}, "structure_after_r2SCAN": {"cell_angstrom": [10.5, 10.5, 29.0], "elements": "O Si O O O O Si O O O Si O O O Si O O Si O Si O Si O O O Si O Si Si O Si Si O O O O Si O O O O O Si O O O O O Si Si Si Si O O O O O O O O Si O O Si Si Si O O Si O Si O O Hf O Hf Hf Hf Hf O Hf O Hf Hf O O Hf O Hf O Hf O Hf O O Hf O O O Hf O Hf O O O O O O O O O O Hf O O O O O O O O O O O Hf Hf Hf O Hf O O Hf O O O O Hf O Hf O Hf O O O O O Sr O Ca O O Ca Ca O Sr Ca Sr O Sr O", "tags": "0101000010011010010001010111010000100011110111101101010110111110100100111122112212211212121122221111122122211221212221111222122111121211122221211111111111111111", "positions_angstrom": [[2.121, 7.28, 5.444], [7.012, 9.33, 9.85], [10.264, 1.556, 8.179], [5.342, 0.436, 17.321], [2.691, 8.242, 7.934], [8.355, 8.876, 6.999], [4.831, 10.38, 6.328], [0.05, 10.174, 6.219], [2.713, 2.479, 12.167], [6.27, 8.581, 8.567], [0.687, 0.964, 6.956], [7.769, 0.122, 9.399], [1.39, 2.563, 10.119], [10.127, 7.461, 5.815], [2.802, 0.915, 11.654], [0.096, 8.623, 8.231], [5.405, 4.219, 6.594], [5.032, 5.68, 10.378], [1.073, 3.748, 7.784], [0.381, 2.865, 8.939], [3.674, 9.359, 5.75], [2.612, 2.293, 16.155], [3.021, 3.514, 5.921], [8.043, 8.31, 10.635], [0.8, 4.905, 5.46], [8.754, 7.566, 14.097], [7.268, 10.363, 15.546], [1.419, 3.348, 11.607], [0.868, 6.426, 6.028], [1.749, 4.892, 11.282], [1.425, 3.586, 6.209], [3.498, 0.993, 8.551], [4.831, 1.484, 5.854], [4.603, 10.494, 7.92], [6.075, 3.32, 13.318], [6.742, 6.724, 6.837], [9.913, 8.779, 6.769], [4.023, 2.496, 8.153], [3.331, 0.735, 10.101], [7.632, 3.646, 11.312], [2.522, 6.318, 17.587], [3.656, 6.45, 10.512], [6.857, 8.356, 7.081], [1.299, 7.292, 10.118], [8.472, 5.817, 10.217], [5.015, 4.201, 11.035], [6.137, 6.562, 11.137], [1.055, 6.288, 7.647], [5.566, 0.291, 11.914], [6.096, 3.221, 11.73], [1.317, 7.613, 8.537], [7.714, 6.835, 11.234], [0.813, 2.128, 5.806], [3.699, 2.264, 14.965], [2.126, 0.716, 7.698], [8.794, 1.243, 13.729], [0.155, 3.151, 12.53], [6.137, 9.443, 6.085], [9.71, 3.657, 9.648], [1.45, 0.171, 11.983], [7.878, 10.499, 14.063], [2.657, 3.33, 17.43], [5.847, 1.717, 11.196], [5.452, 5.758, 7.208], [2.235, 6.433, 11.255], [3.242, 7.932, 6.416], [4.287, 6.706, 6.601], [7.352, 3.781, 8.677], [4.372, 2.923, 6.61], [5.309, 5.519, 8.814], [8.237, 4.244, 9.891], [2.139, 7.218, 12.604], [1.156, 2.616, 15.492], [5.993, 7.34, 16.037], [2.423, 3.497, 21.3], [4.173, 4.912, 21.786], [4.732, 4.15, 14.745], [9.383, 1.714, 19.331], [4.172, 10.159, 21.8], [5.927, 6.024, 21.506], [6.212, 6.937, 19.381], [9.422, 3.494, 21.304], [0.672, 4.909, 21.786], [4.163, 9.393, 18.093], [3.162, 5.088, 15.438], [2.422, 0.772, 21.504], [9.591, 5.751, 19.05], [4.172, 8.785, 23.271], [9.502, 8.935, 19.237], [7.669, 3.536, 23.259], [7.215, 10.443, 17.586], [6.433, 0.087, 13.249], [9.424, 2.243, 22.888], [2.422, 8.745, 21.316], [4.169, 3.54, 23.257], [0.674, 10.157, 21.8], [0.356, 10.513, 19.674], [7.975, 10.305, 19.658], [7.81, 1.766, 18.139], [-0.089, 3.648, 16.834], [9.39, 9.747, 17.413], [7.675, 4.909, 21.789], [0.672, 6.343, 23.317], [9.435, 3.662, 18.665], [4.173, 1.1, 23.316], [5.92, 3.499, 21.302], [5.92, 8.747, 21.316], [0.209, 1.712, 17.813], [10.153, 5.615, 17.179], [0.673, 1.099, 23.318], [0.676, 3.538, 23.257], [4.234, 7.689, 19.32], [2.423, 7.49, 22.895], [4.023, 5.048, 19.545], [7.678, 6.343, 23.32], [9.422, 0.766, 21.508], [5.925, 0.772, 21.506], [0.908, 5.156, 19.754], [10.289, 7.244, 14.159], [7.831, 7.467, 15.382], [2.153, 8.915, 17.908], [9.424, 6.022, 21.502], [9.421, 8.743, 21.315], [4.173, 6.344, 23.315], [3.901, 4.934, 17.544], [7.671, 10.157, 21.802], [5.923, 2.247, 22.887], [2.698, 0.846, 16.92], [2.285, 6.922, 19.419], [7.516, 5.188, 19.644], [5.638, 5.95, 14.777], [2.424, 2.248, 22.885], [4.064, 10.453, 19.706], [2.422, 6.024, 21.501], [5.802, 6.05, 17.598], [0.949, 9.921, 15.201], [0.908, 10.279, 17.07], [7.673, 1.098, 23.321], [9.424, 7.49, 22.895], [0.673, 8.785, 23.271], [5.925, 7.492, 22.897], [4.462, 8.598, 15.895], [7.668, 8.784, 23.273], [8.828, 3.532, 15.804], [8.199, 7.43, 19.088], [5.778, 9.606, 10.867], [1.972, 7.256, 15.272], [8.614, 9.141, 13.53], [4.81, 0.266, 15.138], [8.197, 6.698, 12.76], [6.237, 8.595, 17.984], [0.544, 1.218, 13.835], [8.637, 3.502, 13.583], [4.055, 0.274, 12.511], [2.747, 1.932, 19.39], [7.263, 3.86, 17.604], [7.607, 1.691, 7.869], [5.316, 3.732, 16.536], [0.264, 8.648, 12.167], [0.352, 7.497, 19.28]]}, "run_times": ["melt and quench of 2 cells with the learned potential PET-MAD, 64 runs (160 atoms): 1,929 to 5,325 s each on 4 vCPUs (AMD EPYC, Intel Xeon).", "r²SCAN relaxation, 127 runs (160 atoms): 106 to 887 s each on 16 vCPUs (AMD EPYC, Intel Xeon).", "HSE06 single point, 4 runs (160 atoms): 398 to 723 s each on 16 vCPUs (AMD EPYC, Intel Xeon)."]}